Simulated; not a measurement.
{"formula": "Ta2MoTe6", "space_group": "C2/m", "property": "optical response and colour of a metal", "method": {"name": "r²SCAN+rVV10", "program": "dft", "known_error": "In our tests on 21 metals, its reflectance near 633 nm missed the measured one by 4 percentage points in the median, but by 19 to 28 in copper, TiN and AuAl₂, and in an earlier test by 38 in VN."}, "notes": ["The spectrum is that of independent particles, without local fields or spin–orbit coupling. The free electrons' damping isn't calculated, but taken as 0.1 eV. The transitions between bands are smeared by 0.1 eV, and their lifetimes, which would smooth peaks and dips, are left out.", "A reflectance is a flat surface's at normal incidence, and the colour is that of its mirror reflection in daylight. They and ε are means over polarisations. The film is free-standing and has that mean ε, and the sunlight is AM1.5G. The sphere is far smaller than the wavelength, and a value for a range is a mean over photon energy.", "Local fields would change ε most for light polarised perpendicular to its layers."], "caution": "Some of these results are doubtful; see the notes after them.", "values": {"unscreened_plasma_energy_of_free_electrons_eV": null, "polarisation_of_plasmon_and_onset": "none, as they are those of the mean ε", "lowest_plasmon_eV": null, "interband_onset_eV": null, "reflectance_percent": {"450 nm": 40, "550 nm": 40, "633 nm": 38, "650 nm": 37}, "permittivity_at_633_nm": {"ε1": 14, "ε2": 8.9}, "interband_ε2": {"0.5 eV": 32, "0.75 eV": 15, "1 eV": 9.5, "1.25 eV": 6.9, "1.5 eV": 5.4, "2 eV": 9.5, "3 eV": 11, "5 eV": 10}, "colour_CIELAB": {"L*": 69, "a*": -2, "b*": 0, "C*": 2}, "sunlight_absorbed_by_an_opaque_piece_percent": 61, "daylight_through_a_10_nm_film_percent": 33, "width_of_hyperbolic_range_eV": 0.0, "absorption_of_a_small_sphere_in_water_um2_per_um3": {"400 to 700 nm": 8.9, "700 to 1350 nm": 5.3}, "mean_interband_ε2_from_800_to_2500_nm": 12}, "structure": {"cell": {"a": 17.672, "b": 3.644, "c": 8.149, "beta": 112.21}, "sites": [["Ta", "4i", 0.3566, 0, 0.7224], ["Mo", "2a", 0, 0, 0], ["Te", "4i", 0.1677, 0, 0.0539], ["Te", "4i", 0.1769, 0, 0.561], ["Te", "4i", 0.4895, 0, 0.2515]], "relaxed_in": "r²SCAN+rVV10", "starting_structure": "a calculated one from the Alexandria database"}, "ground_state": {"method": "r²SCAN+rVV10", "program": "dft", "energy_above_hull_meV_per_atom": 21, "magnetic_order": "none"}, "notes_on_the_results": {"notes": ["In this method it is a semimetal, whose few free carriers depend on how the Fermi level is smeared. Their plasma energy comes out about 1.4 eV (2.0 along b, 1.2 at 4° from a and 0.8 nearly perpendicular to the ab plane), which is too rough to count as a value, and the plasmon gets none either.", "Up to 8 eV, the mean ε₂ of the transitions between bands has a local peak of 14 at 4.3 eV. It is already over 1 at 0.3 eV, the lowest energy that is looked at, so no onset is given.", "At 633 nm, by axis, ε is 10 + 4.9i at 27° from a, 12 + 10i along b and 20 + 12i at 49° from c. Depending on the polarisation, the reflectance runs from 30 to 44%, a contrast of 14 points.", "Between 0.5 and 5 eV, a small sphere of it in water absorbs with its most prominent peak at 1.31 eV, where its cross-section for each volume is 7.6 μm² per μm³ and ε is −0.36 + 7.2i for the polarisation that absorbs most. By 5 eV that cross-section has risen further, to 48. The sphere's plasmon needs ε₁ near −3.5 and a small ε₂.", "From 4.43 eV to 6.86 eV, ε₁ is negative for one polarisation and positive for another, and that is the widest of several such stretches. But to count as hyperbolic it has to be larger in size than ε₂ in both, and no such range is 0.05 eV wide. Within that stretch it comes nearest at 6.01 eV, where ε is −1.9 + 6.7i along b and 2.4 + 8.5i at 23° from c."]}, "run_times": {"this_property": ["r²SCAN+rVV10 single point with independent-particle optics (9 atoms, 288 k-points, 82 empty bands, k·p interpolation between the k-points): 23 min on 16 vCPUs (AMD EPYC)."]}}